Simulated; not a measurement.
{"reaction": "[Ni(H₂O)₆]²⁺ + C₆H₅O₇³⁻ ⇌ [Ni(C₆H₅O₇)(H₂O)₃]⁻ + 3 H₂O", "what": "Binding of C₆H₅O₇³⁻, to give Ni(II) with 1 × citrate, at a net charge of −1", "ligand": {"name": "citrate", "as_a_neutral_molecule": "C₆H₈O₇", "SMILES_without_its_movable_protons,_and_with_its_donors_numbered": "[O-:1]C(CC([O-:4])=[O:5])(CC([O-:6])=[O:7])C([O-:2])=[O:3]"}, "about": "An equilibrium in water at 25 °C and infinite dilution, of the sort that decides what wet etches, cleans and polishes dissolve and keep in solution. A complex here has one central atom, and is given in its lowest form found, with whatever number of bound waters that has. Ions and ligands are crossed to fill series, so many of these species would really precipitate, polymerise or react further, or form too slowly to be seen, and none of that is considered.", "series": ["Binding of C₆H₅O₇³⁻, to give M(II) with 1 × citrate, at a net charge of −1", "Binding of L, with a charge of −3, to give Ni(II) with 1 × L, at a net charge of −1", "Binding of C₆H₅O₇³⁻, to give Ni(II) with n × citrate, at a net charge of +2 − 3n"], "method": {"solvent": "There are two models of the water, both inside a continuum. The fuller one gives each solute 12 explicit outer waters, beyond any that are bound to its centre. The other has no outer waters. The continuum has no hydrogen bonds, and hydrates small or highly charged ions too weakly, so without outer waters a reaction that neutralises charge is often too favourable by many powers of ten.", "structures": "The learned potential OrbMol-v2, with a cheap continuum and corrections from DFT, searched the number of bound waters, the donors, the protons' places, the shape and the conformation. The lowest forms were then relaxed in B3LYP-D4 by PySCF, in C-PCM water with SMD's radii, with def2-SVP on H to F, def2-TZVP on heavier atoms (less the main groups' f functions), and diffuse functions on N, chalcogens and halogens. They were ranked by their free energy in ωB97M-V, the main method, less 8 kJ/mol for each bound water, which is our estimate of its gain from outer waters. The lowest was given outer waters, as were any close second and any likely form with one or two more bound waters, which may last only among outer ones. The lowest of those was then taken, by that method and the potential's vibrations, or by DFT's own where those were in doubt. It's used in every method. The model with no outer waters uses the form from which that cluster was begun, which needn't be its own lowest. Except under its clusters, a species is described below as it is with no outer waters.", "outer_waters": "The learned potential searched about 250 arrangements of the outer waters on that form, and B3LYP-D4 relaxed the whole of the likeliest cluster in which the solute keeps its protons and ligands. Its vibrations are from one-sided differences of DFT's forces, less the potential's estimate of their anharmonic error. A solute X has the chemical potential of X(H₂O)₁₂, less that of (H₂O)₁₂ at a twelfth of the liquid's concentration. One minimum so stands for the liquid's many arrangements. Bound waters may come off as it relaxes, which leaves more than 12 outer ones, and those further ones are subtracted at water's own chemical potential. The solute's conformation isn't searched again among the waters, so it may keep an inner hydrogen bond that they would really open. A free ligand, or an ion with only water's ligands, usually has the mean of two or three independent searches. Any CCSD(T) value with outer waters is ωB97M-V's, plus what CCSD(T) changes in the reaction without them, in which each proton is for this counted as H₃O⁺ less H₂O. There is none if a species has another form among the waters.", "free_energies": "All methods share the terms for nuclear motion: a rigid rotor with B3LYP-D4's unscaled harmonic vibrations, from differences of its forces, with Grimme's free-rotor entropy for modes under about 100 cm⁻¹. Small imaginary wavenumbers, which waters' nearly free turns often give, count as real. The terms include the spin's multiplicity and the symmetry number, which for a complex and its clusters is that of its donors on the nearest ideal polyhedron, halved if it's chiral and its ligand isn't. A linear complex has the whole molecule's, if that is larger. Other forms, conformers and orbital degeneracy aren't counted. Solutes are at 1 mol/L, and water is the pure liquid.", "stand_ins": "So it searched again, with a closed-shell element standing in for the centre, for the forms and outer waters of [Ni(C₆H₅O₇)(H₂O)₃]⁻. DFT relaxed both results with the real element, and the second was taken if it was clearly lower or a new form.", "energies": "Final energies are single points by PySCF, in the def2-TZVPD basis with density fitting, in SMD's continuum of water at 25 °C, with SMD18's radii for Br and I and at least 2 Å for each metal. Elements past Kr have def2's scalar-relativistic core potentials, and there is no other relativity, no spin–orbit coupling and no counterpoise correction. The second continuum is C-PCM, with 1.2 times the van der Waals radii (1.32 Å for H, and at least 2.4 Å for metals) and no surface tensions. The values in a vacuum are on the same structures. There most ions with two or more negative charges don't bind their last electrons, which only the basis holds in. Open shells are unrestricted. Several fillings of the centre's open shell were tried where its levels lie close. ", "water": "With outer waters, a water molecule's chemical potential is the step from (H₂O)₁₂ to (H₂O)₁₃, by the means of about 16 searches of each. Without them, it's that of one molecule in the continuum, at 55.34 mol/L.", "properties": "Charges, spins and Wiberg's bond orders are of ωB97M-V's orbitals in SMD, in intrinsic atomic orbitals that are built on the free atoms' Hartree–Fock orbitals. The frontier levels are that calculation's too, where the lowest empty one is often a diffuse state, and the dipole is about the centre of mass.", "tests": "Of 464 species that were searched again with twice the starts, 13 came out over 14 kJ/mol lower with outer waters, which is 2.5 powers of ten in a constant, and 13 as much higher. The largest fall was 25 kJ/mol. Of 925 searches of outer waters on ions that had several, 1 ended over 25 kJ/mol above their middle one, or the lower of two. Such a stray is left out, but wouldn't be noticed in a complex with a ligand, which nearly always has only one. In 189 reactions with no outer waters, ωB97M-V/def2-QZVPPD was 2.9 kJ/mol from the main method on average (4.2% of their free energies' mean size). In 189 reactions with no outer waters, ωB97M-V by Psi4 was 0.9 kJ/mol from the main method on average (1.3% of their free energies' mean size).", "runs": "The runs below include those on rival forms, whose warnings needn't apply to the forms that are used."}, "results": [{"model": "with 12 outer waters", "equation": "[Ni(H₂O)₆]²⁺ + C₆H₅O₇³⁻ ⇌ [Ni(C₆H₅O₇)(H₂O)₃]⁻ + 3 H₂O", "known_error": "Against 553 binding constants that were measured, or follow from measured constants, ωB97M-V's values with 12 outer waters were 2.5 powers of ten off on average (50% of their mean size), with a mean error of +1.8. The other methods' average misses were: PBE0-D3(BJ) 3.3, r²SCAN-D4 2.9, CCSD(T) 2.5 (on 131). Between like-charged cases that differ only in the ion or the ligand, the 2741 changes were off by 67% of their measured mean size, and 92% of the 1754 of a power of ten or more had the right sign. Within one oxidation state, the 2708 changes were off by 67% of their measured mean size, and 92% of the 1736 of a power of ten or more had the right sign. The check of ωB97M-V, whose marks were 2 powers of ten, 50% and 85%, was missed. For the 80 with a ligand that we class, like this one, as binding by three or more donors, the mean error was +6.2, with a standard deviation of 4.0. For the 16 with this case's charges, the mean error was +4.6, with a standard deviation of 1.6. For the 43 with this ion, the mean error was +3.4, with a standard deviation of 2.5. For the 14 with this ligand, the mean error was +4.2, with a standard deviation of 1.5.", "scatter": "Independent searches of one solute's outer waters scatter by about 6 kJ/mol, which here is a standard deviation of about 1.3 in the value.", "log₁₀ K of binding": {"ωB97M-V": 12.7, "PBE0-D3(BJ)": 15.2, "r²SCAN-D4": 15.5}, "agreement": "The 3 methods agree in sign, and span 2.8, or 22% of ωB97M-V's value. They share the structures and the model of the water, whose errors aren't in that spread."}, {"model": "with no outer waters", "equation": "[Ni(H₂O)₆]²⁺ + C₆H₅O₇³⁻ ⇌ [Ni(C₆H₅O₇)(H₂O)₃]⁻ + 3 H₂O", "known_error": "Against 553 binding constants that were measured, or follow from measured constants, ωB97M-V's values with no outer waters were 9.3 powers of ten off on average (185% of their mean size), with a mean error of +9.3. The other methods' average misses were: PBE0-D3(BJ) 10.0, r²SCAN-D4 10.1, LC-ωPBE-D3(BJ) 10.4, CCSD(T) 9.1 (on 188). Between like-charged cases that differ only in the ion or the ligand, the 2741 changes were off by 121% of their measured mean size, and 93% of the 1754 of a power of ten or more had the right sign. Within one oxidation state, the 2708 changes were off by 120% of their measured mean size, and 93% of the 1736 of a power of ten or more had the right sign. The check of ωB97M-V, whose marks were 2 powers of ten, 50% and 85%, was missed. For the 80 with a ligand that we class, like this one, as binding by three or more donors, the mean error was +16.8, with a standard deviation of 9.9. For the 16 with this case's charges, the mean error was +13.9, with a standard deviation of 3.7. For the 43 with this ion, the mean error was +9.3, with a standard deviation of 5.4. For the 14 with this ligand, the mean error was +14.1, with a standard deviation of 5.5.", "log₁₀ K of binding": {"ωB97M-V": 22.2, "PBE0-D3(BJ)": 22.9, "r²SCAN-D4": 23.3, "LC-ωPBE-D3(BJ)": 23.7}, "agreement": "The 4 methods agree in sign, and span 1.5, or 7% of ωB97M-V's value. They share the structures and the model of the water, whose errors aren't in that spread.", "in_another_continuum": {"ωB97M-V in C-PCM": 31.5}}], "free_energy's_parts_kJ_per_mol": {"ωB97M-V energy in a vacuum": -2128.0, "ωB97M-V SMD solvation": 2042.6, "B3LYP-D4 nuclear motion, with spin and symmetry": -41.1, "total with no outer waters": -126.5, "ωB97M-V change to the model with outer waters": 54.1, "total with 12 outer waters": -72.4}, "second_search": {"about": "The species were searched again, with twice the starts and other random numbers, and their outer waters once more. The record's other values are the first search's.", "equation": "[Ni(H₂O)₆]²⁺ + C₆H₅O₇³⁻ ⇌ [Ni(C₆H₅O₇)(H₂O)₃]⁻ + 3 H₂O", "ωB97M-V's log₁₀ K of binding": {"with 12 outer waters": 12.8, "with no outer waters": 21.1}, "ωB97M-V_free_energy_above_the_first_search's_form_with_no_outer_waters_kJ_per_mol": {"[Ni(H₂O)₆]²⁺": -4.2, "C₆H₅O₇³⁻": 0.8, "[Ni(C₆H₅O₇)(H₂O)₃]⁻": 2.8}}, "species": [{"species": "[Ni(H₂O)₆]²⁺", "spin": "triplet", "spins_tried": ["triplet"], "ωB97M-V_⟨S²⟩": 2.003, "coordination_number": 6, "shape": "octahedral", "bonds_to_the_centre": [{"donor": "H₂O", "B3LYP-D4_lengths_Å": [2.083, 2.084, 2.085, 2.086, 2.086, 2.088], "ωB97M-V_bond_orders": [0.17, 0.17, 0.17, 0.17, 0.17, 0.16]}], "ωB97M-V_charges_e": {"Ni": 1.42, "H₂O, on average": 0.1}, "ωB97M-V_spin_on_the_centre": 1.78, "most_positive_proton": {"on": "O", "ωB97M-V_charge_e": 0.436, "B3LYP-D4_bond_length_Å": 0.972}, "ωB97M-V_levels_eV": {"highest filled": -11.33, "lowest empty": 0.349}, "ωB97M-V_dipole_D": 3.65, "ωB97M-V_SMD_solvation_energy_kJ_per_mol": -916.6, "B3LYP-D4_zero_point_energy_kJ_per_mol": 390.5, "B3LYP-D4_symmetric_stretch_of_the_bonds_to_the_centre_cm⁻¹": 361, "symmetry_number": 24, "searched": {"relaxations by the learned potential": 264, "constitutions ranked by DFT": 7, "forms that DFT began to relax": 5}, "its_clusters_with_outer_waters": [{"hydrogen_bonds_given_to_the_outer_waters": 12, "hydrogen_bonds_taken_from_them": 6, "ωB97M-V_charge_on_them_e": 0.51, "B3LYP-D4_bonds_to_the_centre_Å": {"H₂O": [2.1, 2.103, 2.104, 2.112, 2.113, 2.114]}, "ωB97M-V_chemical_potential_less_that_with_no_outer_waters_kJ_per_mol": -19.2}, {"hydrogen_bonds_given_to_the_outer_waters": 12, "hydrogen_bonds_taken_from_them": 5, "ωB97M-V_charge_on_them_e": 0.55, "B3LYP-D4_bonds_to_the_centre_Å": {"H₂O": [2.098, 2.099, 2.101, 2.102, 2.119, 2.124]}, "ωB97M-V_chemical_potential_less_that_with_no_outer_waters_kJ_per_mol": -19.9}, {"hydrogen_bonds_given_to_the_outer_waters": 12, "hydrogen_bonds_taken_from_them": 5, "ωB97M-V_charge_on_them_e": 0.56, "B3LYP-D4_bonds_to_the_centre_Å": {"H₂O": [2.079, 2.094, 2.108, 2.108, 2.121, 2.14]}, "ωB97M-V_chemical_potential_less_that_with_no_outer_waters_kJ_per_mol": -19.3}]}, {"species": "C₆H₅O₇³⁻", "spin": "singlet", "the_ligands'_movable_protons_are_on": {"alcohol O": 1}, "most_positive_proton": {"on": "O", "ωB97M-V_charge_e": 0.385, "B3LYP-D4_bond_length_Å": 0.98}, "ωB97M-V_most_negative_donor's_charge_e": -0.79, "ωB97M-V_levels_eV": {"highest filled": -9.117, "lowest empty": 1.081}, "ωB97M-V_dipole_D": 4.81, "ωB97M-V_SMD_solvation_energy_kJ_per_mol": -1658.4, "B3LYP-D4_zero_point_energy_kJ_per_mol": 300.8, "symmetry_number": 1, "searched": {"relaxations by the learned potential": 264, "constitutions ranked by DFT": 3, "forms that DFT began to relax": 4}, "its_clusters_with_outer_waters": [{"hydrogen_bonds_given_to_the_outer_waters": 0, "hydrogen_bonds_taken_from_them": 10, "ωB97M-V_charge_on_them_e": -0.82, "ωB97M-V_chemical_potential_less_that_with_no_outer_waters_kJ_per_mol": -39.9}, {"hydrogen_bonds_given_to_the_outer_waters": 0, "hydrogen_bonds_taken_from_them": 12, "ωB97M-V_charge_on_them_e": -0.9, "ωB97M-V_chemical_potential_less_that_with_no_outer_waters_kJ_per_mol": -43.4}, {"hydrogen_bonds_given_to_the_outer_waters": 0, "hydrogen_bonds_taken_from_them": 12, "ωB97M-V_charge_on_them_e": -0.86, "ωB97M-V_chemical_potential_less_that_with_no_outer_waters_kJ_per_mol": -43.7}]}, {"species": "[Ni(C₆H₅O₇)(H₂O)₃]⁻", "spin": "triplet", "spins_tried": ["triplet"], "ωB97M-V_⟨S²⟩": 2.003, "coordination_number": 6, "shape": "octahedral", "opposite_each_other": ["H₂O and alcohol OH of C₆H₅O₇", "H₂O and carboxyl O (like atom 2) of C₆H₅O₇", "H₂O and carboxyl O (like atom 4) of C₆H₅O₇"], "bonds_to_the_centre": [{"donor": "carboxyl O (like atom 4) of C₆H₅O₇", "B3LYP-D4_lengths_Å": [2.033], "ωB97M-V_bond_orders": [0.2]}, {"donor": "carboxyl O (like atom 2) of C₆H₅O₇", "B3LYP-D4_lengths_Å": [2.037], "ωB97M-V_bond_orders": [0.2]}, {"donor": "alcohol OH of C₆H₅O₇", "B3LYP-D4_lengths_Å": [2.051], "ωB97M-V_bond_orders": [0.17]}, {"donor": "H₂O", "B3LYP-D4_lengths_Å": [2.104, 2.113, 2.114], "ωB97M-V_bond_orders": [0.15, 0.15, 0.15]}], "ωB97M-V_charges_e": {"Ni": 1.38, "C₆H₅O₇": -2.64, "H₂O, on average": 0.09}, "ωB97M-V_spin_on_the_centre": 1.76, "the_ligands'_movable_protons_are_on": {"alcohol O, bound to the centre": 1}, "most_positive_proton": {"on": "O", "ωB97M-V_charge_e": 0.433, "B3LYP-D4_bond_length_Å": 0.971}, "ωB97M-V_levels_eV": {"highest filled": -9.549, "lowest empty": 0.666}, "ωB97M-V_dipole_D": 22.99, "ωB97M-V_SMD_solvation_energy_kJ_per_mol": -440.1, "B3LYP-D4_zero_point_energy_kJ_per_mol": 502.6, "symmetry_number": 0.5, "searched": {"relaxations by the learned potential": 1848, "constitutions ranked by DFT": 192, "forms that DFT began to relax": 41}, "other_forms": [{"form": "[Ni(C₆H₅O₇)(H₂O)₄]⁻", "spin": "triplet", "shape": "octahedral", "donors": {"alcohol OH of C₆H₅O₇": 1, "carboxyl O (like atom 2) of C₆H₅O₇": 1, "H₂O": 4}, "the_ligands'_movable_protons_are_on": {"alcohol O, bound to the centre": 1}, "free_energy_above_it_with_no_outer_waters_kJ_per_mol": {"ωB97M-V": 32.6, "PBE0-D3(BJ)": 28.0, "r²SCAN-D4": 29.8, "LC-ωPBE-D3(BJ)": 34.1}}], "B3LYP-D4_harmonic_wavenumbers_cm⁻¹": "63i 43 51 60 68 73 80 93 100 112 129 133 137 153 193 207 226 237 256 290 304 316 323 336 341 397 418 453 460 465 484 528 544 558 576 576 581 624 685 734 753 829 845 888 914 945 955 1024 1070 1096 1172 1199 1277 1310 1319 1379 1392 1396 1419 1426 1462 1581 1583 1587 1588 1608 1634 2882 3054 3056 3122 3150 3746 3749 3750 3820 3822 3823", "B3LYP-D4_atoms_Å": "Ni 0.000 0.000 0.000; O 0.943 0.491 1.753; C 1.195 -0.757 2.429; C 2.458 -1.381 1.826; C 2.489 -1.663 0.319; O 3.424 -2.378 -0.101; O 1.613 -1.149 -0.458; C 1.393 -0.461 3.923; C 0.231 0.316 4.558; O -0.029 0.132 5.768; O -0.385 1.145 3.804; C -0.018 -1.713 2.208; O -0.761 -1.460 1.199; O -0.184 -2.667 2.986; H 3.302 -0.701 2.029; H 2.682 -2.321 2.349; H 1.568 -1.392 4.475; H 2.296 0.162 4.032; O -1.684 1.211 0.412; O 0.824 1.635 -1.055; O -0.977 -0.638 -1.751; H -1.927 1.159 1.351; H -1.873 -0.974 -1.585; H 1.766 1.491 -1.242; H -1.526 2.155 0.244; H 0.415 1.777 -1.925; H -0.506 -1.374 -2.175; H 0.329 0.980 2.398", "its_clusters_with_outer_waters": [{"hydrogen_bonds_given_to_the_outer_waters": 5, "hydrogen_bonds_taken_from_them": 11, "ωB97M-V_charge_on_them_e": -0.24, "B3LYP-D4_bonds_to_the_centre_Å": {"carboxyl O (like atom 4) of C₆H₅O₇": [2.049], "carboxyl O (like atom 2) of C₆H₅O₇": [2.054], "alcohol OH of C₆H₅O₇": [2.096], "H₂O": [2.073, 2.104, 2.116]}, "ωB97M-V_chemical_potential_less_that_with_no_outer_waters_kJ_per_mol": -34.7}], "the_first_cluster's_B3LYP-D4_atoms_Å": "Ni 0.000 0.000 0.000; O 0.983 0.700 1.714; C 1.119 -0.418 2.615; C 2.305 -1.278 2.157; C 2.280 -1.851 0.742; O 3.006 -2.845 0.509; O 1.583 -1.290 -0.168; C 1.369 0.125 4.029; C 0.261 1.057 4.517; O -0.112 0.995 5.716; O -0.219 1.866 3.659; C -0.188 -1.260 2.544; O -0.830 -1.195 1.449; O -0.537 -1.957 3.519; H 3.213 -0.655 2.217; H 2.441 -2.106 2.866; H 1.512 -0.701 4.733; H 2.304 0.709 4.004; O -1.487 1.429 0.211; O 0.912 1.278 -1.418; O -1.052 -0.961 -1.548; H -2.173 1.183 0.886; H -1.770 -1.500 -1.122; H 1.408 0.707 -2.065; H -1.959 1.535 -0.646; H 0.262 1.779 -1.936; H -0.519 -1.588 -2.103; H 0.450 1.374 2.234; O -3.405 0.929 2.053; H -3.299 1.729 2.618; H -3.311 0.166 2.679; O -2.881 0.963 5.872; H -1.897 0.992 5.923; H -3.079 1.720 5.284; O 0.418 -2.614 -3.110; H 1.021 -3.235 -2.621; H -0.055 -3.154 -3.761; O -2.938 -2.189 -0.035; H -2.340 -1.949 0.705; H -3.618 -1.475 -0.055; O 2.342 -0.595 -2.703; H 2.288 -0.985 -1.800; H 1.722 -1.163 -3.201; O -4.722 -0.039 -0.141; H -4.392 0.470 -0.898; H -4.347 0.422 0.646; O -2.703 2.910 3.824; H -2.723 3.874 3.732; H -1.745 2.644 3.808; O -2.288 1.340 -2.428; H -3.185 1.211 -2.769; H -1.910 0.436 -2.330; O -0.370 -1.749 6.339; H -0.236 -0.778 6.335; H -0.381 -1.948 5.380; O 2.150 -4.186 -1.718; H 2.928 -4.406 -2.252; H 2.505 -3.676 -0.943; O -3.200 -1.039 3.955; H -2.323 -1.462 3.848; H -3.085 -0.397 4.696; O 3.028 2.082 0.359; H 2.449 2.026 -0.424; H 2.502 1.590 1.020"}], "run_times": ["a search by a learned potential (OrbMol-v2, with a cheap continuum), with single points by B3LYP-D4 in C-PCM water in PySCF, 2 runs (3 to 19 atoms): 18 to 114 s each on 8 vCPUs (AMD EPYC, Intel Xeon).", "relaxation of the likeliest forms by B3LYP-D4 in C-PCM water, in PySCF, 4 runs (18 to 19 atoms): 283 to 481 s each on 8 vCPUs (AMD EPYC).", "a search by a learned potential (OrbMol-v2, with a cheap continuum), with single points and forces by B3LYP-D4 in C-PCM water in PySCF (19 atoms): 189 s on 8 vCPUs (AMD EPYC).", "relaxation of the likeliest forms by B3LYP-D4 in C-PCM water, in PySCF (3 atoms): 17 s on 4 vCPUs (AMD EPYC).", "vibrations by B3LYP-D4 in C-PCM water, in PySCF (3 atoms): 5 s on 4 vCPUs (AMD EPYC).", "def2-TZVPD single points in PySCF, in four functionals in SMD water, and in ωB97M-V also in C-PCM and a vacuum, 16 runs (3 to 19 atoms): 11 to 808 s each on 4 vCPUs (AMD EPYC, Intel Xeon).", "vibrations by B3LYP-D4 in C-PCM water, in PySCF, 4 runs (18 to 19 atoms): 258 to 323 s each on 16 vCPUs (AMD EPYC).", "a search of outer waters by a learned potential (OrbMol-v2, with a cheap continuum), 10 runs (54 to 64 atoms): 633 to 1,819 s each on 32 vCPUs (AMD EPYC, Intel Xeon).", "relaxation with outer waters by B3LYP-D4 in C-PCM water, in PySCF, 8 runs (54 to 55 atoms): 632 to 1,260 s each on 16 vCPUs (AMD EPYC, Intel Xeon).", "vibrations with outer waters by B3LYP-D4 in C-PCM water, in PySCF, 32 runs (54 to 64 atoms): 1,627 to 6,193 s each on 32 vCPUs (AMD EPYC, Intel Xeon).", "def2-TZVPD single points in PySCF, in three functionals in SMD water, 4 runs (55 atoms): 1,230 to 1,486 s each on 16 vCPUs (AMD EPYC, Intel Xeon).", "a search by a learned potential (OrbMol-v2, with a cheap continuum), with single points by B3LYP-D4 in C-PCM water in PySCF, 5 runs (18 to 34 atoms): 146 to 2,074 s each on 16 vCPUs (AMD EPYC, Intel Xeon).", "def2-TZVPD single points in PySCF, in three functionals in SMD water, 4 runs (54 atoms): 712 to 832 s each on 32 vCPUs (AMD EPYC).", "relaxation of the likeliest forms by B3LYP-D4 in C-PCM water, in PySCF, 12 runs (28 to 34 atoms): 319 to 3,857 s each on 16 vCPUs (AMD EPYC, Intel Xeon).", "a search by a learned potential (OrbMol-v2, with a cheap continuum), with single points and forces by B3LYP-D4 in C-PCM water in PySCF, 5 runs (19 to 34 atoms): 181 to 4,898 s each on 16 vCPUs (AMD EPYC).", "a search by a learned potential (OrbMol-v2, with a cheap continuum and a closed-shell stand-in for the centre), with single points by B3LYP-D4 in C-PCM water in PySCF, 2 runs (31 atoms): 2,051 to 3,379 s each on 16 vCPUs (AMD EPYC).", "a search by a learned potential (OrbMol-v2, with a cheap continuum and a closed-shell stand-in for the centre), with single points and forces by B3LYP-D4 in C-PCM water in PySCF, 4 runs (31 to 34 atoms): 2,132 to 4,665 s each on 16 vCPUs (AMD EPYC, Intel Xeon).", "def2-TZVPD single points in PySCF, in four functionals in SMD water, and in ωB97M-V also in C-PCM and a vacuum, 17 runs (25 to 31 atoms): 1,280 to 2,894 s each on 8 vCPUs (AMD EPYC, Intel Xeon).", "def2-TZVPD single points in PySCF, in four functionals in SMD water, and in ωB97M-V also in C-PCM and a vacuum, 8 runs (34 atoms): 1,127 to 1,932 s each on 16 vCPUs (AMD EPYC, Intel Xeon).", "vibrations by B3LYP-D4 in C-PCM water, in PySCF, 5 runs (28 to 31 atoms): 1,109 to 1,918 s each on 32 vCPUs (AMD EPYC).", "relaxation with outer waters by B3LYP-D4 in C-PCM water, in PySCF, 4 runs (64 atoms): 1,719 to 4,043 s each on 32 vCPUs (AMD EPYC, Intel Xeon).", "a search of outer waters by a learned potential (OrbMol-v2, with a cheap continuum), with a closed-shell stand-in for the centre, 2 runs (64 atoms): 2,046 to 2,061 s each on 32 vCPUs (AMD EPYC).", "def2-TZVPD single points in PySCF, in three functionals in SMD water, 2 runs (64 atoms): 1,573 to 1,843 s each on 60 vCPUs (AMD EPYC, Intel Xeon)."]}